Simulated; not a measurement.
{"formula": "Nb12ZnGa3", "space_group": "Pmmm", "property": "electric field gradients and quadrupole couplings", "method": {"name": "r²SCAN", "program": "dft", "known_error": "In our tests on 74 crystals, 83 quadrupole couplings of various elements lay typically 10% from the measured ones, and within 25% four times in five, though small ones can be far off."}, "caution": "Some of these results are doubtful; see the notes after them.", "structure": {"cell": {"a": 5.158, "b": 5.158, "c": 10.315}, "sites": [["Nb", "2i", 0.2521, 0, 0], ["Nb", "2j", 0.2488, 0, 0.5], ["Nb", "2r", 0, 0.5, 0.1235], ["Nb", "2r", 0, 0.5, 0.3739], ["Nb", "4v", 0.5, 0.2502, 0.2496], ["Zn", "1f", 0.5, 0.5, 0], ["Ga", "1h", 0.5, 0.5, 0.5], ["Ga", "2q", 0, 0, 0.2507]], "relaxed_in": "r²SCAN", "starting_structure": "a calculated one from the Alexandria database"}, "values": {"sites": null}, "ground_state": {"method": "r²SCAN", "program": "dft", "energy_above_hull_meV_per_atom": 52, "magnetic_order": "none"}, "notes_on_the_results": {"notes": ["The gradients are for atoms at rest. Vzz is the tensor's principal value of largest size, in 10²¹ V/m², and η its asymmetry. C_Q is the size of eQVzz/h, for ⁶⁹Ga, which has spin 3/2 and Q = +171 mb (Stone, IAEA, INDC(NDS)-0833, 2021). A site's number counts its element's sites in the structure's order. None is given as a value, since a gradient at Ga didn't settle.", "At Ga1, Vzz = −0.22 along c and η = 0.03, so ⁶⁹Ga has C_Q = 0.894 MHz and its NQR line at 0.447 MHz. A coarser mesh of k-points changes it by 7%.", "The gradient at Ga2 didn't settle, since its Vzz of about +0.02 changes by 0.04 on a coarser mesh of k-points.", "By Löwdin's projections, Ga1's p orbital along the axis of Vzz holds 0.85 electrons, and the two across it 0.84 each on average. These counts move charge from anions to cations, so they compare only between sites with like neighbours, and to about 0.03 electron. In our tests an imbalance of under 0.2 electron followed the gradient poorly.", "Vzz at other sites: Nb1 +12.4, Nb2 +12.5, Nb3 +14.1, Nb4 +11.0, Nb5 +12.4, Zn +0.34.", "At another element's site that isn't called unsure, a coarser mesh of k-points may change the gradient by up to a quarter, or by 0.04 × 10²¹ V/m² where it is small."]}, "run_times": {"this_property": ["r²SCAN single point with electric field gradients, 2 runs (16 atoms): 15 s (320 k-points) and 23 s (648 k-points) on 16 vCPUs (AMD EPYC).", "r²SCAN single point (16 atoms, 320 k-points): 23 s on 16 vCPUs (AMD EPYC).", "Together these used 16 vCPU-minutes."]}}